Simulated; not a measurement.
{"formula": "Cs4PdAs2S8", "space_group": "P-1", "property": "band gap", "method": {"name": "HSE06, without phonons or spin–orbit coupling, but for the values that name the coupling", "program": "dft", "known_error": "In our tests on nine compounds of Pd, Pt or Ir without moments, none an oxide, fluoride or chloride, HSE06 missed the measured gap by 0.3 eV on average, either way."}, "notes": ["Coordinates of k are in the reciprocal axes of the conventional cell."], "values": {"band_gap_eV": 2.97, "gap_type": "indirect", "valence_top_at": "Γ", "conduction_bottom_at": "zone-boundary point k = (0.5, 0, 0)", "least_direct_gap_eV": 3.03, "least_direct_gap_at": "zone-boundary point k = (0.5, 0, 0)", "band_gap_with_spin_orbit_eV": 2.96}, "structure": {"cell": {"a": 7.005, "b": 7.275, "c": 9.57, "alpha": 88.55, "beta": 73.09, "gamma": 83.02}, "sites": [["Cs", "2i", 0.3048, 0.3044, 0.1201], ["Cs", "2i", 0.2932, 0.7586, 0.4796], ["Pd", "1a", 0, 0, 0], ["As", "2i", 0.1523, 0.2629, 0.7293], ["S", "2i", 0.152, 0.8087, 0.1488], ["S", "2i", 0.2111, 0.2542, 0.4976], ["S", "2i", 0.2217, 0.5133, 0.8026], ["S", "2i", 0.3019, 1.0163, 0.8144]], "relaxed_in": "r²SCAN+rVV10", "starting_structure": "a guess, made by putting other elements into another crystal's structure, and relaxing or resizing it with learned potentials"}, "ground_state": {"method": "r²SCAN+rVV10", "program": "dft", "energy_above_hull_meV_per_atom": 0, "band_gap_eV": 2.03, "magnetic_order": "none"}, "notes_on_the_results": {"notes": ["The gap with spin–orbit coupling is HSE06's, less the 0.01 eV that the coupling takes from the gap in r²SCAN on this structure."]}, "run_times": {"this_property": ["HSE06 single point with band energies (15 atoms, 24 k-points, bands at 7 k-points): 26 s on 32 vCPUs (AMD EPYC).", "r²SCAN single point (15 atoms, 24 k-points): 19 s on 4 vCPUs (Intel Xeon).", "r²SCAN single point (15 atoms, 96 k-points): 16 s on 16 vCPUs (AMD EPYC).", "r²SCAN single point with band energies, 2 runs (15 atoms, 24 k-points): 11 s (bands at 44 k-points) and 17 s (bands at 91 k-points) on 16 vCPUs (AMD EPYC).", "r²SCAN+SOC single point with band energies (15 atoms, 24 k-points, with a search for the band edges over many further k-points): 24 s on 16 vCPUs (AMD EPYC).", "Together these used 33 vCPU-minutes.", "Of these, the runs added for a study of the band edges with spin–orbit coupling (methods run: r²SCAN, r²SCAN+SOC) used 19 vCPU-minutes.", "A calculation may also rest on runs that weren't added for it."]}}